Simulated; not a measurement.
{"material": "amorphous Al₅₉Si₂₂La₁₉ oxide", "family": "amorphous high-κ oxides", "design": {"base": "Al", "second": "La", "second_percent": 19, "third": "Si", "third_percent": 22, "fourth": null, "fourth_percent": 0, "nitrogen": 0}, "nominal_atomic_percent": {"Al": 22.61, "La": 7.28, "O": 61.69, "Si": 8.43}, "method": "One cell of this glass, which learned potentials quenched from the melt and DFT then relaxed. One cell's values scatter about the glass's. Springs kept the hot anions from pairing. So fast a quench leaves more disorder than a real glass has, and the composition may really crystallise or unmix. VASP then calculated the cells in r²SCAN+rVV10 at one k-point, without spin. A cell counts as relaxed if no force is over 0.15 eV/Å. A learned potential proposes how the ions follow a strain or a field, and directions in which it slides are pinned. That can leave one cell's modulus a fifth too high. The moduli are Voigt's averages, an upper bound. Neighbours are counted within 1.32 times the cation's usual distance to its three nearest anions, and their means are over the cations. The mean bond length averages each kind of bond's median. The formation energy is from the elements' crystals and molecules, whose runs had their own cutoff and k-meshes, with no correction. The electrons' responses are plain r²SCAN's. The spectrum is of independent electrons on a finer mesh, with the empty bands raised by HSE06's shift. Tauc's line is fitted where α is 30,000 to 200,000 per cm, and no gap is given where it ends well below the cells' lowest transitions. The index is at 633 nm, from ε∞ in a finite field, with that spectrum's dispersion.", "check_against_measurements": {"summary": "Against measurements on dense films and bulk glasses of oxides and oxynitrides, this method's mean error, and its root-mean-square error in a change, were: density 1% low and 5% (45 cases); Young's modulus 18% low and 21% (29 cases); index 1% high and 3% (34 cases); dielectric constant κ 3% low and 37% (76 cases); Tauc gap 13% low and 23% (31 cases, and 1 with no value). Over amorphous materials of all sorts, they were 1% high and 2% for 50 bond lengths, and 1% high and 13% for 53 coordination numbers. No formation energy or thermal conductivity was compared.", "properties": {"density": {"bar": "met", "least_change_taken_as_resolved": "12%"}, "Young's modulus": {"bar": "missed, with an error in a change of 21% (23% among films), against a bar of 11% and 64% for predicting no change", "least_change_taken_as_resolved": "26%"}, "refractive index": {"bar": "missed, with an error in a change of 4.1% among films, against a bar of 3.5% and 19% for predicting no change", "least_change_taken_as_resolved": "7%"}, "dielectric constant κ": {"bar": "missed, with an error in a change of 37% (45% among films), against a bar of 15% and 90% for predicting no change", "least_change_taken_as_resolved": "57%"}, "Tauc gap": {"bar": "missed, with an error in a change of 23%, against a bar of 9% and 39% for predicting no change", "least_change_taken_as_resolved": "26%"}, "mean bond length": {"bar": "missed, with an error in a change of 2.7% among films, against a bar of 2% and 22% for predicting no change", "least_change_taken_as_resolved": "4%"}, "mean coordination number": {"bar": "missed, with an error in a change of 13% (15% among films), against a bar of 10% and 69% for predicting no change", "least_change_taken_as_resolved": "17%"}}}, "atoms_in_the_cell": {"Al": 23, "La": 7, "O": 63, "Si": 9}, "density_g_per_cm3": 3.494, "mean_coordination": 4.487, "mean_bond_length_angstrom": 1.913, "formation_energy_ev_per_atom": -3.277, "failures": ["It gave no elastic constants. They came out unstable, which this method's noise can cause."], "structure_from_the_learned_potential": {"cubic_cell_side_angstrom": 11.087, "positions_angstrom": {"Al": [[1.938, 1.657, 3.451], [1.52, 6.273, 5.891], [3.383, 4.855, 1.862], [3.336, 0.228, 5.787], [9.774, 2.065, 1.374], [2.973, 10.951, 8.881], [5.897, 9.727, 5.985], [5.617, 5.524, 8.688], [10.878, 2.385, 6.976], [5.647, 3.251, 3.31], [1.468, 0.784, 0.558], [2.631, 3.217, 5.865], [6.009, 0.798, 7.641], [0.94, 8.37, 7.29], [8.268, 9.386, 8.061], [8.694, 1.086, 9.92], [0.99, 8.774, 1.277], [7.671, 8.159, 3.833], [10.123, 4.067, 9.151], [4.347, 1.735, 1.743], [8.953, 7.675, 1.132], [3.94, 8.118, 7.947], [9.996, 9.245, 5.306]], "La": [[7.581, 11.03, 2.505], [4.555, 6.399, 5.094], [2.804, 3.246, 9.297], [9.278, 5.634, 6.02], [6.923, 3.768, 10.879], [0.812, 5.76, 0.292], [4.38, 8.148, 0.032]], "O": [[8.995, 2.836, 9.811], [1.209, 8.925, 2.994], [4.043, 3.056, 6.999], [6.605, 6.777, 3.629], [5.537, 3.76, 4.93], [8.304, 7.838, 10.607], [2.966, 4.745, 0.191], [9.73, 5.77, 9.609], [0.572, 9.564, 8.51], [7.243, 5.645, 9.352], [0.648, 0.567, 3.707], [9.351, 1.554, 3.023], [8.691, 0.882, 0.572], [6.691, 9.481, 4.466], [8.698, 4.63, 4.055], [1.43, 2.907, 7.061], [4.696, 0.615, 8.925], [3.026, 1.716, 4.868], [10.68, 7.715, 1.03], [3.065, 9.975, 4.69], [10.683, 1.101, 8.22], [2.771, 5.008, 5.749], [5.09, 1.883, 0.156], [4.714, 6.959, 9.009], [4.045, 3.335, 2.471], [6.552, 2.381, 7.103], [6.904, 10.251, 7.433], [0.69, 4.099, 9.699], [10.696, 4.708, 2.36], [8.763, 3.524, 1.417], [1.342, 3.256, 3.927], [4.467, 6.0, 2.677], [1.918, 5.425, 2.595], [9.44, 10.532, 4.291], [9.136, 10.509, 9.228], [6.946, 1.044, 9.519], [5.117, 4.082, 9.495], [0.337, 2.051, 0.937], [3.574, 9.323, 9.16], [2.4, 7.401, 4.753], [9.002, 7.86, 4.941], [9.646, 9.858, 6.969], [9.946, 3.834, 7.417], [2.258, 7.712, 0.562], [0.302, 5.488, 4.791], [5.61, 10.401, 0.199], [0.675, 9.135, 5.591], [2.734, 1.098, 1.918], [8.154, 8.774, 2.258], [5.826, 5.089, 6.98], [5.014, 8.326, 6.544], [8.523, 6.081, 1.775], [5.8, 1.562, 2.787], [10.196, 1.696, 5.559], [2.367, 1.0, 10.11], [5.07, 0.182, 6.179], [6.458, 4.414, 2.253], [6.043, 6.625, 0.785], [8.35, 7.646, 8.064], [0.092, 6.885, 6.863], [2.48, 0.07, 7.259], [2.452, 7.492, 7.298], [0.894, 10.285, 0.516]], "Si": [[1.892, 8.917, 4.405], [0.797, 4.699, 3.478], [5.569, 0.598, 10.341], [5.538, 3.502, 6.551], [10.491, 10.616, 8.226], [9.04, 4.73, 2.501], [8.436, 6.753, 9.45], [6.081, 6.024, 2.256], [10.251, 0.877, 4.201]]}}, "structure_relaxed_by_dft": {"cubic_cell_side_angstrom": 11.069, "positions_angstrom": {"Al": [[1.943, 1.658, 3.437], [1.531, 6.259, 5.891], [3.383, 4.85, 1.852], [3.334, 0.226, 5.758], [9.758, 2.072, 1.367], [2.962, 10.93, 8.85], [5.889, 9.713, 5.978], [5.619, 5.523, 8.667], [10.862, 2.383, 6.979], [5.629, 3.233, 3.302], [1.458, 0.782, 0.552], [2.639, 3.207, 5.858], [6.011, 0.797, 7.628], [0.945, 8.35, 7.296], [8.259, 9.364, 8.063], [8.678, 1.079, 9.913], [0.953, 8.768, 1.281], [7.664, 8.151, 3.831], [10.103, 4.058, 9.155], [4.338, 1.72, 1.723], [8.918, 7.663, 1.121], [3.938, 8.104, 7.93], [9.989, 9.23, 5.312]], "La": [[7.594, 11.02, 2.531], [4.557, 6.386, 5.077], [2.817, 3.242, 9.289], [9.282, 5.623, 6.013], [6.903, 3.767, 10.864], [0.82, 5.767, 0.271], [4.376, 8.134, 0.034]], "O": [[8.983, 2.83, 9.818], [1.159, 8.908, 3.001], [4.042, 3.045, 6.997], [6.589, 6.782, 3.611], [5.509, 3.753, 4.917], [8.282, 7.848, 10.574], [2.975, 4.741, 0.18], [9.718, 5.759, 9.626], [0.584, 9.536, 8.527], [7.24, 5.631, 9.326], [0.67, 0.56, 3.736], [9.362, 1.566, 3.022], [8.668, 0.886, 0.582], [6.684, 9.471, 4.459], [8.666, 4.619, 4.054], [1.432, 2.903, 7.046], [4.678, 0.62, 8.891], [3.036, 1.724, 4.849], [10.642, 7.697, 1.025], [3.067, 9.962, 4.65], [10.673, 1.099, 8.222], [2.778, 4.991, 5.728], [5.074, 1.903, 0.138], [4.721, 6.956, 8.986], [4.034, 3.321, 2.453], [6.559, 2.376, 7.074], [6.893, 10.226, 7.428], [0.692, 4.091, 9.686], [10.665, 4.736, 2.355], [8.748, 3.526, 1.415], [1.329, 3.246, 3.896], [4.472, 5.984, 2.667], [1.92, 5.42, 2.577], [9.436, 10.519, 4.299], [9.124, 10.486, 9.232], [6.932, 1.031, 9.497], [5.113, 4.078, 9.459], [0.342, 2.056, 0.946], [3.562, 9.307, 9.137], [2.399, 7.389, 4.743], [8.99, 7.85, 4.94], [9.643, 9.834, 6.975], [9.929, 3.828, 7.425], [2.241, 7.732, 0.573], [0.312, 5.481, 4.787], [5.549, 10.395, 0.194], [0.685, 9.121, 5.603], [2.728, 1.079, 1.905], [8.134, 8.763, 2.251], [5.816, 5.087, 6.96], [4.997, 8.31, 6.52], [8.47, 6.079, 1.777], [5.787, 1.546, 2.773], [10.174, 1.699, 5.565], [2.365, 0.978, 10.093], [5.064, 0.185, 6.167], [6.452, 4.393, 2.255], [6.035, 6.579, 0.755], [8.354, 7.619, 8.034], [0.1, 6.865, 6.867], [2.47, 0.049, 7.225], [2.451, 7.451, 7.299], [0.827, 10.287, 0.537]], "Si": [[1.88, 8.904, 4.397], [0.795, 4.7, 3.462], [5.544, 0.61, 10.31], [5.532, 3.496, 6.539], [10.487, 10.593, 8.238], [9.012, 4.73, 2.499], [8.428, 6.742, 9.431], [6.091, 6.006, 2.241], [10.25, 0.881, 4.206]]}}, "run_times": ["melt and quench on the learned potential PET-MAD-S 1.6 (with VASP's single points, to correct its pressure), 6 runs (99 to 102 atoms): 2,901 to 5,068 s each on 4 vCPUs (AMD EPYC, Intel Xeon).", "r²SCAN+rVV10 relaxation in VASP, 6 runs (99 to 102 atoms): 300 to 966 s each on 16 vCPUs (AMD EPYC, Intel Xeon).", "r²SCAN response to a field in VASP, 4 runs (99 to 102 atoms): 908 to 1,884 s each on 16 vCPUs (AMD EPYC, Intel Xeon).", "r²SCAN+rVV10 force constants in VASP, 4 runs (99 to 102 atoms): 519 to 907 s each on 16 vCPUs (AMD EPYC).", "r²SCAN+rVV10 elastic constants in VASP, with no result, 2 runs: 1,074 to 1,087 s each on 16 vCPUs (AMD EPYC).", "HSE06 levels in VASP, 4 runs (99 to 102 atoms): 146 to 223 s each on 16 vCPUs (AMD EPYC, Intel Xeon).", "r²SCAN optical spectrum in VASP, 4 runs (99 to 102 atoms): 482 to 948 s each on 16 vCPUs (AMD EPYC, Intel Xeon).", "r²SCAN+rVV10 elastic constants in VASP, 4 runs (99 to 102 atoms): 793 to 1,493 s each on 16 vCPUs (AMD EPYC, Intel Xeon)."]}